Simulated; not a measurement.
{"material": "amorphous Ga₀.₇Zr₀.₃O₁.₆₅ on GaN", "family": "amorphous insulators on GaN and silicon carbide", "design": {"channel": "GaN", "host": "Ga", "guest": "Zr", "share": 0.3, "nitrogen": 0}, "what": "one periodic stack of amorphous Ga₀.₇Zr₀.₃O₁.₆₅ and GaN(0001), with two interfaces", "formula": "Ga152Zr14H18N120O85", "method": "Quenched from the melt with the learned potential PET-MAD, and partly relaxed in r²SCAN with the channel's inner planes held. The barriers use this stack's line-up, HSE06 edges for the channel, and dielectric-dependent PBE0 edges for the vibrating glass. The channel is two mirrored halves, whose backs are capped with hydrogen and face each other across a gap.", "check_against_measurements": {"summary": "Barriers for holes were compared with 18 photoemission values from three groups, mostly of simple oxides on GaN. A change of insulator within one group's values was 0.63 eV off, against 1.03 eV for predicting no change, but among the metal oxides alone it was hardly better than predicting no change. Barriers for electrons failed the same check (1.6 eV off, no better than no change), and oxynitrides, the interface's own dipole and the other properties are unchecked.", "properties": {"barrier for holes": {"bar": "missed, with an error in a change of 0.63 eV, where 0.5 was allowed and predicting no change gives 1.03", "least_change_taken_as_resolved": "0.65 eV"}}, "failed": {"barrier for electrons": "an error in a change of 1.63 eV, against a bar of 0.50 and 1.60 for predicting no change"}}, "known_limit": "Against 12 measured cases on GaN and SiC, ten of this method's conduction edges were within about 0.8 eV, as often high as low. MgO's was about 3 eV too low, and that of an oxide of Al and Ti 1.5 eV too high. So a change in the barrier for electrons between insulators was no better than predicting none.", "caveats": ["By our own rule, a cell is partly crystallised if its cations' strongest Bragg peak is over half a perfect crystal's. Glassy ones have 0.15 to 0.4 of it, and some lie between.", "The hybrid's gaps of these glasses can miss those of real films by about 2 eV either way. Silica's is 9.9 eV against a measured 8.9 (Afanas'ev and Stesmans, 2000), and MgO's barriers on GaN are 2.3 eV for holes and 0.1 for electrons, against a measured 1.2 and 2.8 (Supardan and colleagues, 2019)."], "against_photoemission": "This very pair wasn't compared. In the check's Ga₂O₃ on GaN, the insulator's conduction edge over the channel's valence edge is 0.38 eV below one group's measured value, and the barrier for holes is within 0.1 eV of one group's measured value. This design may miss by another amount.", "quench_ps": 13.8, "partly_crystallised": false, "strongest_bragg_peak_of_the_cations": 0.237, "barriers_ev": {"electrons": 0.972, "holes": 1.177}, "r2scan_gap_at_one_k_point_ev": 2.337, "largest_force_left_ev_angstrom": 0.077, "structure_from_learned_potential": {"lattice_angstrom": [[9.567, 5.524, 0.0], [-9.567, 5.524, 0.0], [0.0, 0.0, 45.956]], "sites_fractional": [["Ga", 0.0054, 0.5021, 0.6103], ["Ga", 0.1709, 0.8334, 0.608], ["Ga", 0.0037, 0.9991, 0.6106], ["Ga", 0.1687, 0.3345, 0.6102], ["Ga", 0.3352, 0.6688, 0.6099], ["Ga", 0.3358, 0.1704, 0.6106], ["Ga", 0.5025, 0.5044, 0.6091], ["Ga", 0.6633, 0.832, 0.6088], ["Ga", 0.5026, 0.0033, 0.6101], ["Ga", 0.6744, 0.3346, 0.6115], ["Ga", 0.8349, 0.6616, 0.6123], ["Ga", 0.8347, 0.167, 0.6118], ["N", 0.1692, 0.6668, 0.5954], ["N", 0.3364, 0.0044, 0.5961], ["N", 0.1673, 0.166, 0.5962], ["N", 0.3354, 0.503, 0.5958], ["N", 0.4998, 0.8354, 0.5955], ["N", 0.5054, 0.3357, 0.5977], ["N", 0.6726, 0.6687, 0.5967], ["N", 0.8359, 0.9995, 0.5974], ["N", 0.6703, 0.1677, 0.5963], ["N", 0.8377, 0.5006, 0.5965], ["N", 0.9993, 0.8299, 0.5972], ["N", 0.0005, 0.3327, 0.5972], ["Ga", 0.167, 0.6662, 0.5535], ["Ga", 0.3342, 0.0011, 0.5539], ["Ga", 0.1667, 0.1664, 0.554], ["Ga", 0.3334, 0.5006, 0.5538], ["Ga", 0.4996, 0.8336, 0.5536], ["Ga", 0.5011, 0.3332, 0.5545], ["Ga", 0.6681, 0.6669, 0.5541], ["Ga", 0.834, 0.0005, 0.5545], ["Ga", 0.6674, 0.1669, 0.5542], ["Ga", 0.8339, 0.5003, 0.5543], ["Ga", 0.9991, 0.8325, 0.5543], ["Ga", 0.9998, 0.333, 0.5545], ["N", 0.0, 0.5, 0.5401], ["N", 0.1667, 0.8333, 0.5401], ["N", 0.0, 0.0, 0.5401], ["N", 0.1667, 0.3333, 0.5401], ["N", 0.3333, 0.6667, 0.5401], ["N", 0.3333, 0.1667, 0.5401], ["N", 0.5, 0.5, 0.5401], ["N", 0.6667, 0.8333, 0.5401], ["N", 0.5, 0.0, 0.5401], ["N", 0.6667, 0.3333, 0.5401], ["N", 0.8333, 0.6667, 0.5401], ["N", 0.8333, 0.1667, 0.5401], ["Ga", 0.0, 0.5, 0.4975], ["Ga", 0.1667, 0.8333, 0.4975], ["Ga", 0.0, 0.0, 0.4975], ["Ga", 0.1667, 0.3333, 0.4975], ["Ga", 0.3333, 0.6667, 0.4975], ["Ga", 0.3333, 0.1667, 0.4975], ["Ga", 0.5, 0.5, 0.4975], ["Ga", 0.6667, 0.8333, 0.4975], ["Ga", 0.5, 0.0, 0.4975], ["Ga", 0.6667, 0.3333, 0.4975], ["Ga", 0.8333, 0.6667, 0.4975], ["Ga", 0.8333, 0.1667, 0.4975], ["N", 0.1667, 0.6667, 0.4836], ["N", 0.3333, 1.0, 0.4836], ["N", 0.1667, 0.1667, 0.4836], ["N", 0.3333, 0.5, 0.4836], ["N", 0.5, 0.8333, 0.4836], ["N", 0.5, 0.3333, 0.4836], ["N", 0.6667, 0.6667, 0.4836], ["N", 0.8333, 1.0, 0.4836], ["N", 0.6667, 0.1667, 0.4836], ["N", 0.8333, 0.5, 0.4836], ["N", 0.0, 0.8333, 0.4836], ["N", 1.0, 0.3333, 0.4836], ["Ga", 0.1667, 0.6667, 0.441], ["Ga", 0.3333, 1.0, 0.441], ["Ga", 0.1667, 0.1667, 0.441], ["Ga", 0.3333, 0.5, 0.441], ["Ga", 0.5, 0.8333, 0.441], ["Ga", 0.5, 0.3333, 0.441], ["Ga", 0.6667, 0.6667, 0.441], ["Ga", 0.8333, 1.0, 0.441], ["Ga", 0.6667, 0.1667, 0.441], ["Ga", 0.8333, 0.5, 0.441], ["Ga", 0.0, 0.8333, 0.441], ["Ga", 1.0, 0.3333, 0.441], ["N", 0.0, 0.5, 0.4271], ["N", 0.1667, 0.8333, 0.4271], ["N", 0.0, 0.0, 0.4271], ["N", 0.1667, 0.3333, 0.4271], ["N", 0.3333, 0.6667, 0.4271], ["N", 0.3333, 0.1667, 0.4271], ["N", 0.5, 0.5, 0.4271], ["N", 0.6667, 0.8333, 0.4271], ["N", 0.5, 0.0, 0.4271], ["N", 0.6667, 0.3333, 0.4271], ["N", 0.8333, 0.6667, 0.4271], ["N", 0.8333, 0.1667, 0.4271], ["Ga", 0.0, 0.5, 0.3845], ["Ga", 0.1667, 0.8333, 0.3845], ["Ga", 0.0, 0.0, 0.3845], ["Ga", 0.1667, 0.3333, 0.3845], ["Ga", 0.3333, 0.6667, 0.3845], ["Ga", 0.3333, 0.1667, 0.3845], ["Ga", 0.5, 0.5, 0.3845], ["Ga", 0.6667, 0.8333, 0.3845], ["Ga", 0.5, 0.0, 0.3845], ["Ga", 0.6667, 0.3333, 0.3845], ["Ga", 0.8333, 0.6667, 0.3845], ["Ga", 0.8333, 0.1667, 0.3845], ["N", 0.1667, 0.6667, 0.3705], ["N", 0.3333, 1.0, 0.3705], ["N", 0.1667, 0.1667, 0.3705], ["N", 0.3333, 0.5, 0.3705], ["N", 0.5, 0.8333, 0.3705], ["N", 0.5, 0.3333, 0.3705], ["N", 0.6667, 0.6667, 0.3705], ["N", 0.8333, 1.0, 0.3705], ["N", 0.6667, 0.1667, 0.3705], ["N", 0.8333, 0.5, 0.3705], ["N", 0.0, 0.8333, 0.3705], ["N", 1.0, 0.3333, 0.3705], ["H", 0.3333, 1.0, 0.3484], ["H", 0.1667, 0.1667, 0.3484], ["H", 0.3333, 0.5, 0.3484], ["H", 0.5, 0.8333, 0.3484], ["H", 0.6667, 0.6667, 0.3484], ["H", 0.6667, 0.1667, 0.3484], ["H", 0.8333, 0.5, 0.3484], ["H", 0.0, 0.8333, 0.3484], ["H", 1.0, 0.3333, 0.3484], ["Ga", 0.0, 0.501, 0.0], ["Ga", 0.1652, 0.8341, 0.0001], ["Ga", 0.9985, 0.0009, 0.0001], ["Ga", 0.1678, 0.3331, 0.0011], ["Ga", 0.3311, 0.6663, 0.0001], ["Ga", 0.3338, 0.1635, 0.998], ["Ga", 0.4994, 0.4999, 0.0006], ["Ga", 0.6642, 0.833, 0.0011], ["Ga", 0.504, 0.0023, 0.999], ["Ga", 0.6682, 0.335, 0.0012], ["Ga", 0.8302, 0.6683, 0.9998], ["Ga", 0.8388, 0.1689, 0.0003], ["N", 0.1643, 0.6674, 0.0139], ["N", 0.3357, 0.9992, 0.0132], ["N", 0.1686, 0.1648, 0.0133], ["N", 0.3336, 0.4994, 0.0146], ["N", 0.4983, 0.8349, 0.0138], ["N", 0.4984, 0.331, 0.0133], ["N", 0.6642, 0.6665, 0.0145], ["N", 0.8329, 0.0007, 0.0144], ["N", 0.6703, 0.1684, 0.0138], ["N", 0.8332, 0.5029, 0.0139], ["N", 0.9973, 0.8341, 0.0138], ["N", 0.0032, 0.3368, 0.0145], ["Ga", 0.1664, 0.6668, 0.0563], ["Ga", 0.334, 1.0, 0.0559], ["Ga", 0.1674, 0.1663, 0.0561], ["Ga", 0.3335, 0.5001, 0.0566], ["Ga", 0.4996, 0.8337, 0.0563], ["Ga", 0.4993, 0.3326, 0.0562], ["Ga", 0.6665, 0.6666, 0.0567], ["Ga", 0.8336, 0.0003, 0.0566], ["Ga", 0.6672, 0.1666, 0.0564], ["Ga", 0.8337, 0.5008, 0.0565], ["Ga", 0.9995, 0.8333, 0.0563], ["Ga", 0.0005, 0.3341, 0.0567], ["N", 0.0, 0.5, 0.0704], ["N", 0.1667, 0.8333, 0.0704], ["N", 0.0, 0.0, 0.0704], ["N", 0.1667, 0.3333, 0.0704], ["N", 0.3333, 0.6667, 0.0704], ["N", 0.3333, 0.1667, 0.0704], ["N", 0.5, 0.5, 0.0704], ["N", 0.6667, 0.8333, 0.0704], ["N", 0.5, 0.0, 0.0704], ["N", 0.6667, 0.3333, 0.0704], ["N", 0.8333, 0.6667, 0.0704], ["N", 0.8333, 0.1667, 0.0704], ["Ga", 0.0, 0.5, 0.113], ["Ga", 0.1667, 0.8333, 0.113], ["Ga", 0.0, 0.0, 0.113], ["Ga", 0.1667, 0.3333, 0.113], ["Ga", 0.3333, 0.6667, 0.113], ["Ga", 0.3333, 0.1667, 0.113], ["Ga", 0.5, 0.5, 0.113], ["Ga", 0.6667, 0.8333, 0.113], ["Ga", 0.5, 0.0, 0.113], ["Ga", 0.6667, 0.3333, 0.113], ["Ga", 0.8333, 0.6667, 0.113], ["Ga", 0.8333, 0.1667, 0.113], ["N", 0.1667, 0.6667, 0.127], ["N", 0.3333, 1.0, 0.127], ["N", 0.1667, 0.1667, 0.127], ["N", 0.3333, 0.5, 0.127], ["N", 0.5, 0.8333, 0.127], ["N", 0.5, 0.3333, 0.127], ["N", 0.6667, 0.6667, 0.127], ["N", 0.8333, 1.0, 0.127], ["N", 0.6667, 0.1667, 0.127], ["N", 0.8333, 0.5, 0.127], ["N", 0.0, 0.8333, 0.127], ["N", 1.0, 0.3333, 0.127], ["Ga", 0.1667, 0.6667, 0.1695], ["Ga", 0.3333, 1.0, 0.1695], ["Ga", 0.1667, 0.1667, 0.1695], ["Ga", 0.3333, 0.5, 0.1695], ["Ga", 0.5, 0.8333, 0.1695], ["Ga", 0.5, 0.3333, 0.1695], ["Ga", 0.6667, 0.6667, 0.1695], ["Ga", 0.8333, 1.0, 0.1695], ["Ga", 0.6667, 0.1667, 0.1695], ["Ga", 0.8333, 0.5, 0.1695], ["Ga", 0.0, 0.8333, 0.1695], ["Ga", 1.0, 0.3333, 0.1695], ["N", 0.0, 0.5, 0.1835], ["N", 0.1667, 0.8333, 0.1835], ["N", 0.0, 0.0, 0.1835], ["N", 0.1667, 0.3333, 0.1835], ["N", 0.3333, 0.6667, 0.1835], ["N", 0.3333, 0.1667, 0.1835], ["N", 0.5, 0.5, 0.1835], ["N", 0.6667, 0.8333, 0.1835], ["N", 0.5, 0.0, 0.1835], ["N", 0.6667, 0.3333, 0.1835], ["N", 0.8333, 0.6667, 0.1835], ["N", 0.8333, 0.1667, 0.1835], ["Ga", 0.0, 0.5, 0.2261], ["Ga", 0.1667, 0.8333, 0.2261], ["Ga", 0.0, 0.0, 0.2261], ["Ga", 0.1667, 0.3333, 0.2261], ["Ga", 0.3333, 0.6667, 0.2261], ["Ga", 0.3333, 0.1667, 0.2261], ["Ga", 0.5, 0.5, 0.2261], ["Ga", 0.6667, 0.8333, 0.2261], ["Ga", 0.5, 0.0, 0.2261], ["Ga", 0.6667, 0.3333, 0.2261], ["Ga", 0.8333, 0.6667, 0.2261], ["Ga", 0.8333, 0.1667, 0.2261], ["N", 0.1667, 0.6667, 0.24], ["N", 0.3333, 1.0, 0.24], ["N", 0.1667, 0.1667, 0.24], ["N", 0.3333, 0.5, 0.24], ["N", 0.5, 0.8333, 0.24], ["N", 0.5, 0.3333, 0.24], ["N", 0.6667, 0.6667, 0.24], ["N", 0.8333, 1.0, 0.24], ["N", 0.6667, 0.1667, 0.24], ["N", 0.8333, 0.5, 0.24], ["N", 0.0, 0.8333, 0.24], ["N", 1.0, 0.3333, 0.24], ["H", 0.3333, 1.0, 0.2622], ["H", 0.1667, 0.1667, 0.2622], ["H", 0.3333, 0.5, 0.2622], ["H", 0.5, 0.8333, 0.2622], ["H", 0.6667, 0.6667, 0.2622], ["H", 0.6667, 0.1667, 0.2622], ["H", 0.8333, 0.5, 0.2622], ["H", 0.0, 0.8333, 0.2622], ["H", 1.0, 0.3333, 0.2622], ["O", 0.9655, 0.6137, 0.8444], ["Ga", 0.0761, 0.0991, 0.8693], ["Zr", 0.3838, 0.9856, 0.733], ["O", 0.3281, 0.5067, 0.9076], ["O", 0.835, 0.5374, 0.912], ["O", 0.13, 0.5769, 0.8056], ["O", 0.182, 0.8442, 0.6482], ["Zr", 0.1915, 0.9876, 0.9269], ["O", 0.6863, 0.0071, 0.8059], ["O", 0.0239, 0.8852, 0.7469], ["O", 0.9439, 0.0526, 0.708], ["O", 0.4075, 0.0673, 0.9063], ["O", 0.5381, 0.13, 0.8078], ["O", 0.723, 0.2306, 0.9116], ["O", 0.8922, 0.0471, 0.8593], ["O", 0.7652, 0.9243, 0.7547], ["Zr", 0.1043, 0.0151, 0.7868], ["Ga", 0.5183, 0.1797, 0.9387], ["O", 0.4905, 0.4931, 0.9599], ["Ga", 0.182, 0.9962, 0.6645], ["O", 0.659, 0.9837, 0.6934], ["Ga", 0.3413, 0.6392, 0.7255], ["Ga", 0.1032, 0.0431, 0.7217], ["O", 0.353, 0.7848, 0.7009], ["O", 0.6463, 0.1167, 0.8607], ["O", 0.3781, 0.9235, 0.8525], ["O", 0.518, 0.0134, 0.65], ["Ga", 0.2471, 0.3419, 0.7398], ["O", 0.1144, 0.844, 0.8047], ["Ga", 0.3301, 0.5013, 0.9466], ["O", 0.1958, 0.3447, 0.6489], ["O", 0.5036, 0.5182, 0.6491], ["O", 0.9334, 0.9563, 0.8075], ["O", 0.1967, 0.9634, 0.7029], ["Ga", 0.2086, 0.7593, 0.79], ["Ga", 0.6633, 0.5382, 0.8392], ["O", 0.0358, 0.6561, 0.6966], ["O", 0.0841, 0.1631, 0.7558], ["Ga", 0.3703, 0.8888, 0.8903], ["O", 0.1799, 0.2957, 0.8621], ["O", 0.6306, 0.3094, 0.7559], ["O", 0.514, 0.7247, 0.7451], ["Ga", 0.8366, 0.3265, 0.9424], ["O", 0.9744, 0.4956, 0.9594], ["O", 0.3886, 0.7882, 0.8024], ["O", 0.1811, 0.3301, 0.9606], ["Ga", 0.3391, 0.3555, 0.8399], ["O", 0.3235, 0.4925, 0.7032], ["O", 0.1166, 0.1118, 0.9106], ["Ga", 0.5866, 0.8728, 0.7748], ["O", 0.6428, 0.8263, 0.6489], ["O", 0.2017, 0.8208, 0.9075], ["O", 0.8021, 0.6696, 0.9596], ["O", 0.0647, 0.5434, 0.8994], ["Ga", 0.6582, 0.5997, 0.6735], ["O", 0.8293, 0.1425, 0.652], ["Ga", 0.9967, 0.7969, 0.8389], ["O", 0.7803, 0.9975, 0.9146], ["O", 0.005, 0.2828, 0.9077], ["Ga", 0.2967, 0.6148, 0.8227], ["O", 0.9306, 0.5727, 0.7547], ["Zr", 0.4957, 0.6732, 0.881], ["Zr", 0.0358, 0.665, 0.9292], ["Ga", 0.9529, 0.4624, 0.8204], ["O", 0.6611, 0.5965, 0.7502], ["O", 0.8192, 0.2094, 0.7506], ["O", 0.6173, 0.7432, 0.7981], ["Ga", 0.8296, 0.3891, 0.7476], ["O", 0.5036, 0.1271, 0.704], ["O", 0.6723, 0.336, 0.96], ["Ga", 0.5819, 0.4168, 0.7342], ["O", 0.2351, 0.2247, 0.7091], ["O", 0.9827, 0.8241, 0.9178], ["O", 0.9919, 0.0135, 0.9593], ["O", 0.3189, 0.1693, 0.6512], ["Ga", 0.8955, 0.101, 0.7437], ["O", 0.3202, 0.6475, 0.9612], ["Ga", 0.4969, 0.8519, 0.6689], ["Zr", 0.45, 0.2372, 0.7931], ["Zr", 0.8284, 0.8507, 0.9322], ["O", 0.5376, 0.9966, 0.7579], ["O", 0.5688, 0.454, 0.8045], ["O", 0.2542, 0.1941, 0.8062], ["Zr", 0.8219, 0.9748, 0.6722], ["O", 0.5602, 0.4379, 0.696], ["O", 0.9359, 0.3614, 0.8565], ["Ga", 0.8779, 0.5014, 0.6735], ["O", 0.1428, 0.8324, 0.9605], ["Ga", 0.5355, 0.9641, 0.8326], ["O", 0.8121, 0.6169, 0.6533], ["O", 0.7388, 0.7639, 0.6952], ["Ga", 0.7585, 0.8726, 0.8264], ["O", 0.7983, 0.7271, 0.8402], ["O", 0.8274, 0.3492, 0.7944], ["O", 0.4143, 0.3614, 0.7567], ["Ga", 0.6923, 0.1628, 0.7844], ["O", 0.3172, 0.0733, 0.7631], ["O", 0.5405, 0.0318, 0.9581], ["Zr", 0.5468, 0.2255, 0.8729], ["O", 0.3402, 0.4811, 0.8121], ["O", 0.5058, 0.5191, 0.859], ["Ga", 0.0337, 0.1879, 0.9386], ["Ga", 0.7038, 0.7635, 0.7338], ["O", 0.3432, 0.135, 0.9579], ["O", 0.2232, 0.7797, 0.7501], ["Ga", 0.8952, 0.4926, 0.8765], ["Ga", 0.1567, 0.4401, 0.886], ["O", 0.2746, 0.5074, 0.7569], ["Zr", 0.3386, 0.3605, 0.6747], ["O", 0.1009, 0.9533, 0.8607], ["O", 0.8749, 0.1968, 0.9606], ["O", 0.0067, 0.9829, 0.6519], ["Zr", 0.6676, 0.1737, 0.6803], ["O", 0.2962, 0.6043, 0.8621], ["O", 0.8063, 0.3669, 0.7037], ["O", 0.6715, 0.8452, 0.9611], ["O", 0.7079, 0.4185, 0.86], ["O", 0.656, 0.6794, 0.9104], ["Ga", 0.0419, 0.7274, 0.734], ["Ga", 0.6124, 0.94, 0.9362], ["Zr", 0.8276, 0.1605, 0.8803], ["O", 0.7167, 0.3329, 0.6503], ["O", 0.4845, 0.8319, 0.9079], ["O", 0.5369, 0.3286, 0.9113], ["O", 0.03, 0.5327, 0.6501], ["O", 0.3364, 0.7021, 0.6496], ["Zr", 0.6513, 0.5128, 0.931], ["Ga", 0.1815, 0.6974, 0.6697], ["O", 0.5983, 0.8321, 0.8515], ["Zr", 0.4868, 0.5603, 0.7787], ["O", 0.4294, 0.2497, 0.8447]]}, "structure_after_r2scan": {"lattice_angstrom": [[9.567, 5.524, 0.0], [-9.567, 5.524, 0.0], [0.0, 0.0, 45.956]], "sites_fractional": [["Ga", 0.0057, 0.5021, 0.6105], ["Ga", 0.1707, 0.8333, 0.6083], ["Ga", 0.0034, 0.9988, 0.6105], ["Ga", 0.1687, 0.3339, 0.6107], ["Ga", 0.3356, 0.6697, 0.6102], ["Ga", 0.3359, 0.1704, 0.611], ["Ga", 0.5027, 0.5029, 0.6091], ["Ga", 0.6631, 0.8315, 0.609], ["Ga", 0.5032, 0.0035, 0.6104], ["Ga", 0.6749, 0.3339, 0.6117], ["Ga", 0.8346, 0.6609, 0.6124], ["Ga", 0.8352, 0.1666, 0.6121], ["N", 0.1696, 0.6671, 0.5955], ["N", 0.3368, 0.0042, 0.5965], ["N", 0.1674, 0.1659, 0.5963], ["N", 0.3355, 0.5031, 0.5963], ["N", 0.5002, 0.8356, 0.5957], ["N", 0.5058, 0.3346, 0.5976], ["N", 0.6727, 0.6683, 0.5968], ["N", 0.8358, 0.9991, 0.5974], ["N", 0.6709, 0.1673, 0.5965], ["N", 0.8379, 0.5004, 0.5966], ["N", 0.9991, 0.8293, 0.5972], ["N", 0.0008, 0.3328, 0.5974], ["Ga", 0.167, 0.6663, 0.5536], ["Ga", 0.3345, 0.0012, 0.5541], ["Ga", 0.1668, 0.1666, 0.5542], ["Ga", 0.3332, 0.5006, 0.5541], ["Ga", 0.4995, 0.8337, 0.5537], ["Ga", 0.501, 0.3329, 0.5546], ["Ga", 0.6682, 0.667, 0.5542], ["Ga", 0.834, 0.0005, 0.5545], ["Ga", 0.6675, 0.1669, 0.5544], ["Ga", 0.8339, 0.5002, 0.5544], ["Ga", 0.9989, 0.8322, 0.5544], ["Ga", 0.9998, 0.333, 0.5547], ["N", 0.0, 0.5, 0.5401], ["N", 0.1667, 0.8333, 0.5401], ["N", 0.0, 0.0, 0.5401], ["N", 0.1667, 0.3333, 0.5401], ["N", 0.3333, 0.6667, 0.5401], ["N", 0.3333, 0.1667, 0.5401], ["N", 0.5, 0.5, 0.5401], ["N", 0.6667, 0.8333, 0.5401], ["N", 0.5, 0.0, 0.5401], ["N", 0.6667, 0.3333, 0.5401], ["N", 0.8333, 0.6667, 0.5401], ["N", 0.8333, 0.1667, 0.5401], ["Ga", 0.0, 0.5, 0.4975], ["Ga", 0.1667, 0.8333, 0.4975], ["Ga", 0.0, 0.0, 0.4975], ["Ga", 0.1667, 0.3333, 0.4975], ["Ga", 0.3333, 0.6667, 0.4975], ["Ga", 0.3333, 0.1667, 0.4975], ["Ga", 0.5, 0.5, 0.4975], ["Ga", 0.6667, 0.8333, 0.4975], ["Ga", 0.5, 0.0, 0.4975], ["Ga", 0.6667, 0.3333, 0.4975], ["Ga", 0.8333, 0.6667, 0.4975], ["Ga", 0.8333, 0.1667, 0.4975], ["N", 0.1667, 0.6667, 0.4836], ["N", 0.3333, 1.0, 0.4836], ["N", 0.1667, 0.1667, 0.4836], ["N", 0.3333, 0.5, 0.4836], ["N", 0.5, 0.8333, 0.4836], ["N", 0.5, 0.3333, 0.4836], ["N", 0.6667, 0.6667, 0.4836], ["N", 0.8333, 1.0, 0.4836], ["N", 0.6667, 0.1667, 0.4836], ["N", 0.8333, 0.5, 0.4836], ["N", 0.0, 0.8333, 0.4836], ["N", 1.0, 0.3333, 0.4836], ["Ga", 0.1667, 0.6667, 0.441], ["Ga", 0.3333, 1.0, 0.441], ["Ga", 0.1667, 0.1667, 0.441], ["Ga", 0.3333, 0.5, 0.441], ["Ga", 0.5, 0.8333, 0.441], ["Ga", 0.5, 0.3333, 0.441], ["Ga", 0.6667, 0.6667, 0.441], ["Ga", 0.8333, 1.0, 0.441], ["Ga", 0.6667, 0.1667, 0.441], ["Ga", 0.8333, 0.5, 0.441], ["Ga", 0.0, 0.8333, 0.441], ["Ga", 1.0, 0.3333, 0.441], ["N", 0.0, 0.5, 0.4271], ["N", 0.1667, 0.8333, 0.4271], ["N", 0.0, 0.0, 0.4271], ["N", 0.1667, 0.3333, 0.4271], ["N", 0.3333, 0.6667, 0.4271], ["N", 0.3333, 0.1667, 0.4271], ["N", 0.5, 0.5, 0.4271], ["N", 0.6667, 0.8333, 0.4271], ["N", 0.5, 0.0, 0.4271], ["N", 0.6667, 0.3333, 0.4271], ["N", 0.8333, 0.6667, 0.4271], ["N", 0.8333, 0.1667, 0.4271], ["Ga", 0.0, 0.5, 0.3845], ["Ga", 0.1667, 0.8333, 0.3845], ["Ga", 0.0, 0.0, 0.3845], ["Ga", 0.1667, 0.3333, 0.3845], ["Ga", 0.3333, 0.6667, 0.3845], ["Ga", 0.3333, 0.1667, 0.3845], ["Ga", 0.5, 0.5, 0.3845], ["Ga", 0.6667, 0.8333, 0.3845], ["Ga", 0.5, 0.0, 0.3845], ["Ga", 0.6667, 0.3333, 0.3845], ["Ga", 0.8333, 0.6667, 0.3845], ["Ga", 0.8333, 0.1667, 0.3845], ["N", 0.1667, 0.6667, 0.3705], ["N", 0.3333, 1.0, 0.3705], ["N", 0.1667, 0.1667, 0.3705], ["N", 0.3333, 0.5, 0.3705], ["N", 0.5, 0.8333, 0.3705], ["N", 0.5, 0.3333, 0.3705], ["N", 0.6667, 0.6667, 0.3705], ["N", 0.8333, 1.0, 0.3705], ["N", 0.6667, 0.1667, 0.3705], ["N", 0.8333, 0.5, 0.3705], ["N", 0.0, 0.8333, 0.3705], ["N", 1.0, 0.3333, 0.3705], ["H", 0.3333, 1.0, 0.3484], ["H", 0.1667, 0.1667, 0.3484], ["H", 0.3333, 0.5, 0.3484], ["H", 0.5, 0.8333, 0.3484], ["H", 0.6667, 0.6667, 0.3484], ["H", 0.6667, 0.1667, 0.3484], ["H", 0.8333, 0.5, 0.3484], ["H", 0.0, 0.8333, 0.3484], ["H", 1.0, 0.3333, 0.3484], ["Ga", 0.997, 0.4994, 0.9997], ["Ga", 0.1623, 0.8326, 0.9999], ["Ga", 0.9955, 0.9992, 0.0001], ["Ga", 0.165, 0.3314, 0.0012], ["Ga", 0.3286, 0.6647, 1.0], ["Ga", 0.3302, 0.1623, 0.9984], ["Ga", 0.4967, 0.4986, 0.0005], ["Ga", 0.6616, 0.8323, 0.0012], ["Ga", 0.5013, 0.0014, 0.9992], ["Ga", 0.6656, 0.334, 0.0011], ["Ga", 0.8272, 0.6666, 0.9995], ["Ga", 0.8357, 0.1677, 0.0005], ["N", 0.1617, 0.666, 0.0137], ["N", 0.3329, 0.9978, 0.0133], ["N", 0.1654, 0.1633, 0.0135], ["N", 0.3313, 0.498, 0.0146], ["N", 0.4957, 0.8338, 0.0137], ["N", 0.4961, 0.33, 0.0133], ["N", 0.6617, 0.6656, 0.0144], ["N", 0.8305, 0.9998, 0.0144], ["N", 0.6678, 0.1677, 0.0138], ["N", 0.8309, 0.5018, 0.0138], ["N", 0.9945, 0.8326, 0.0137], ["N", 0.0007, 0.3358, 0.0144], ["Ga", 0.1659, 0.6665, 0.0562], ["Ga", 0.3335, 0.9997, 0.056], ["Ga", 0.1669, 0.166, 0.0562], ["Ga", 0.3333, 0.4999, 0.0566], ["Ga", 0.4991, 0.8336, 0.0563], ["Ga", 0.499, 0.3326, 0.0562], ["Ga", 0.6662, 0.6664, 0.0566], ["Ga", 0.8333, 0.0002, 0.0567], ["Ga", 0.6668, 0.1665, 0.0564], ["Ga", 0.8334, 0.5007, 0.0564], ["Ga", 0.999, 0.8331, 0.0562], ["Ga", 0.0003, 0.3341, 0.0567], ["N", 0.0, 0.5, 0.0704], ["N", 0.1667, 0.8333, 0.0704], ["N", 0.0, 0.0, 0.0704], ["N", 0.1667, 0.3333, 0.0704], ["N", 0.3333, 0.6667, 0.0704], ["N", 0.3333, 0.1667, 0.0704], ["N", 0.5, 0.5, 0.0704], ["N", 0.6667, 0.8333, 0.0704], ["N", 0.5, 0.0, 0.0704], ["N", 0.6667, 0.3333, 0.0704], ["N", 0.8333, 0.6667, 0.0704], ["N", 0.8333, 0.1667, 0.0704], ["Ga", 0.0, 0.5, 0.113], ["Ga", 0.1667, 0.8333, 0.113], ["Ga", 0.0, 0.0, 0.113], ["Ga", 0.1667, 0.3333, 0.113], ["Ga", 0.3333, 0.6667, 0.113], ["Ga", 0.3333, 0.1667, 0.113], ["Ga", 0.5, 0.5, 0.113], ["Ga", 0.6667, 0.8333, 0.113], ["Ga", 0.5, 0.0, 0.113], ["Ga", 0.6667, 0.3333, 0.113], ["Ga", 0.8333, 0.6667, 0.113], ["Ga", 0.8333, 0.1667, 0.113], ["N", 0.1667, 0.6667, 0.127], ["N", 0.3333, 1.0, 0.127], ["N", 0.1667, 0.1667, 0.127], ["N", 0.3333, 0.5, 0.127], ["N", 0.5, 0.8333, 0.127], ["N", 0.5, 0.3333, 0.127], ["N", 0.6667, 0.6667, 0.127], ["N", 0.8333, 1.0, 0.127], ["N", 0.6667, 0.1667, 0.127], ["N", 0.8333, 0.5, 0.127], ["N", 0.0, 0.8333, 0.127], ["N", 1.0, 0.3333, 0.127], ["Ga", 0.1667, 0.6667, 0.1695], ["Ga", 0.3333, 1.0, 0.1695], ["Ga", 0.1667, 0.1667, 0.1695], ["Ga", 0.3333, 0.5, 0.1695], ["Ga", 0.5, 0.8333, 0.1695], ["Ga", 0.5, 0.3333, 0.1695], ["Ga", 0.6667, 0.6667, 0.1695], ["Ga", 0.8333, 1.0, 0.1695], ["Ga", 0.6667, 0.1667, 0.1695], ["Ga", 0.8333, 0.5, 0.1695], ["Ga", 0.0, 0.8333, 0.1695], ["Ga", 1.0, 0.3333, 0.1695], ["N", 0.0, 0.5, 0.1835], ["N", 0.1667, 0.8333, 0.1835], ["N", 0.0, 0.0, 0.1835], ["N", 0.1667, 0.3333, 0.1835], ["N", 0.3333, 0.6667, 0.1835], ["N", 0.3333, 0.1667, 0.1835], ["N", 0.5, 0.5, 0.1835], ["N", 0.6667, 0.8333, 0.1835], ["N", 0.5, 0.0, 0.1835], ["N", 0.6667, 0.3333, 0.1835], ["N", 0.8333, 0.6667, 0.1835], ["N", 0.8333, 0.1667, 0.1835], ["Ga", 0.0, 0.5, 0.2261], ["Ga", 0.1667, 0.8333, 0.2261], ["Ga", 0.0, 0.0, 0.2261], ["Ga", 0.1667, 0.3333, 0.2261], ["Ga", 0.3333, 0.6667, 0.2261], ["Ga", 0.3333, 0.1667, 0.2261], ["Ga", 0.5, 0.5, 0.2261], ["Ga", 0.6667, 0.8333, 0.2261], ["Ga", 0.5, 0.0, 0.2261], ["Ga", 0.6667, 0.3333, 0.2261], ["Ga", 0.8333, 0.6667, 0.2261], ["Ga", 0.8333, 0.1667, 0.2261], ["N", 0.1667, 0.6667, 0.24], ["N", 0.3333, 1.0, 0.24], ["N", 0.1667, 0.1667, 0.24], ["N", 0.3333, 0.5, 0.24], ["N", 0.5, 0.8333, 0.24], ["N", 0.5, 0.3333, 0.24], ["N", 0.6667, 0.6667, 0.24], ["N", 0.8333, 1.0, 0.24], ["N", 0.6667, 0.1667, 0.24], ["N", 0.8333, 0.5, 0.24], ["N", 0.0, 0.8333, 0.24], ["N", 1.0, 0.3333, 0.24], ["H", 0.3333, 1.0, 0.2622], ["H", 0.1667, 0.1667, 0.2622], ["H", 0.3333, 0.5, 0.2622], ["H", 0.5, 0.8333, 0.2622], ["H", 0.6667, 0.6667, 0.2622], ["H", 0.6667, 0.1667, 0.2622], ["H", 0.8333, 0.5, 0.2622], ["H", 0.0, 0.8333, 0.2622], ["H", 1.0, 0.3333, 0.2622], ["O", 0.9559, 0.6077, 0.8442], ["Ga", 0.0692, 0.0928, 0.8692], ["Zr", 0.3845, 0.9831, 0.7336], ["O", 0.3188, 0.502, 0.9076], ["O", 0.8249, 0.5329, 0.9115], ["O", 0.128, 0.5717, 0.8055], ["O", 0.179, 0.8448, 0.6485], ["Zr", 0.1823, 0.9827, 0.9273], ["O", 0.6871, 0.0043, 0.8061], ["O", 0.0257, 0.884, 0.7471], ["O", 0.9453, 0.0514, 0.7083], ["O", 0.3962, 0.0611, 0.908], ["O", 0.5369, 0.1264, 0.8082], ["O", 0.7168, 0.2227, 0.9113], ["O", 0.8833, 0.0372, 0.8592], ["O", 0.7688, 0.9192, 0.7548], ["Zr", 0.1008, 0.0059, 0.7879], ["Ga", 0.5079, 0.1767, 0.9393], ["O", 0.4837, 0.4874, 0.9598], ["Ga", 0.1812, 0.9982, 0.6646], ["O", 0.6622, 0.9843, 0.6941], ["Ga", 0.3489, 0.6421, 0.7247], ["Ga", 0.1044, 0.0437, 0.722], ["O", 0.3569, 0.7937, 0.7022], ["O", 0.6579, 0.1226, 0.8587], ["O", 0.3986, 0.9643, 0.8563], ["O", 0.521, 0.0156, 0.6504], ["Ga", 0.2385, 0.325, 0.7457], ["O", 0.1089, 0.8366, 0.8058], ["Ga", 0.3234, 0.4952, 0.9466], ["O", 0.1894, 0.3405, 0.6495], ["O", 0.5036, 0.5116, 0.6488], ["O", 0.9286, 0.9409, 0.8089], ["O", 0.202, 0.9718, 0.703], ["Ga", 0.2047, 0.7555, 0.7909], ["Ga", 0.6556, 0.5289, 0.841], ["O", 0.0367, 0.6584, 0.6971], ["O", 0.077, 0.1546, 0.758], ["Ga", 0.3615, 0.8844, 0.8915], ["O", 0.1722, 0.2903, 0.8623], ["O", 0.6301, 0.3062, 0.7568], ["O", 0.5163, 0.7243, 0.7459], ["Ga", 0.8298, 0.3204, 0.9421], ["O", 0.9661, 0.4905, 0.9593], ["O", 0.3818, 0.7924, 0.8065], ["O", 0.1744, 0.325, 0.9607], ["Ga", 0.3316, 0.3496, 0.8403], ["O", 0.3464, 0.5243, 0.6975], ["O", 0.1067, 0.105, 0.9106], ["Ga", 0.5966, 0.8747, 0.7745], ["O", 0.6426, 0.827, 0.6491], ["O", 0.1899, 0.815, 0.9068], ["O", 0.796, 0.6639, 0.9594], ["O", 0.0534, 0.5384, 0.8997], ["Ga", 0.6549, 0.5949, 0.6738], ["O", 0.8297, 0.1402, 0.6522], ["Ga", 0.9848, 0.7914, 0.8391], ["O", 0.7737, 0.9925, 0.9145], ["O", 0.9996, 0.2808, 0.9086], ["Ga", 0.2937, 0.6122, 0.8236], ["O", 0.9312, 0.5697, 0.7553], ["Zr", 0.4876, 0.6677, 0.8819], ["Zr", 0.025, 0.6601, 0.9291], ["Ga", 0.9512, 0.4596, 0.8208], ["O", 0.6581, 0.5908, 0.7506], ["O", 0.8175, 0.2055, 0.7505], ["O", 0.6146, 0.7414, 0.7989], ["Ga", 0.8276, 0.3861, 0.7482], ["O", 0.5071, 0.1261, 0.7052], ["O", 0.6658, 0.3319, 0.9599], ["Ga", 0.578, 0.4099, 0.7348], ["O", 0.2325, 0.2347, 0.7114], ["O", 0.9738, 0.8191, 0.9179], ["O", 0.9857, 0.0081, 0.9594], ["O", 0.3172, 0.1704, 0.6514], ["Ga", 0.8925, 0.0968, 0.7435], ["O", 0.3146, 0.6417, 0.9612], ["Ga", 0.4977, 0.8539, 0.6697], ["Zr", 0.4464, 0.2325, 0.7945], ["Zr", 0.8193, 0.8448, 0.9322], ["O", 0.5377, 0.9918, 0.7585], ["O", 0.5671, 0.452, 0.8055], ["O", 0.2482, 0.1898, 0.8066], ["Zr", 0.8218, 0.9721, 0.6723], ["O", 0.5577, 0.4349, 0.6968], ["O", 0.9397, 0.3613, 0.8569], ["Ga", 0.8783, 0.5016, 0.6738], ["O", 0.1358, 0.8274, 0.9604], ["Ga", 0.5317, 0.9604, 0.8324], ["O", 0.8108, 0.6156, 0.6536], ["O", 0.7378, 0.7606, 0.6953], ["Ga", 0.7538, 0.8688, 0.8283], ["O", 0.7872, 0.7196, 0.8427], ["O", 0.8286, 0.3448, 0.7945], ["O", 0.4136, 0.3547, 0.7587], ["Ga", 0.6915, 0.1606, 0.7849], ["O", 0.3158, 0.0682, 0.7645], ["O", 0.5341, 0.0296, 0.9582], ["Zr", 0.5339, 0.2039, 0.8722], ["O", 0.3373, 0.4794, 0.8124], ["O", 0.4967, 0.5136, 0.8598], ["Ga", 0.027, 0.183, 0.9388], ["Ga", 0.7033, 0.7575, 0.7338], ["O", 0.3339, 0.1323, 0.9584], ["O", 0.2227, 0.7773, 0.7511], ["Ga", 0.8847, 0.4852, 0.8763], ["Ga", 0.1461, 0.4376, 0.8861], ["O", 0.2808, 0.5033, 0.755], ["Zr", 0.3355, 0.3668, 0.6759], ["O", 0.0948, 0.948, 0.8606], ["O", 0.867, 0.1909, 0.9606], ["O", 0.0039, 0.9817, 0.6518], ["Zr", 0.6702, 0.1741, 0.6809], ["O", 0.2883, 0.6055, 0.863], ["O", 0.8073, 0.3676, 0.7041], ["O", 0.6651, 0.8428, 0.9613], ["O", 0.6986, 0.405, 0.86], ["O", 0.6474, 0.6739, 0.9107], ["Ga", 0.0423, 0.7249, 0.7348], ["Ga", 0.6078, 0.9396, 0.9364], ["Zr", 0.8263, 0.158, 0.8803], ["O", 0.7186, 0.332, 0.6506], ["O", 0.4775, 0.829, 0.9084], ["O", 0.5305, 0.3209, 0.911], ["O", 0.0304, 0.5349, 0.6503], ["O", 0.3368, 0.7093, 0.6497], ["Zr", 0.6421, 0.5041, 0.9305], ["Ga", 0.181, 0.6995, 0.67], ["O", 0.5863, 0.8273, 0.8521], ["Zr", 0.4893, 0.5589, 0.7796], ["O", 0.4248, 0.246, 0.8447]]}, "definitions": "The barrier for holes is the channel's valence edge less the insulator's, and that for electrons is the insulator's conduction edge less the channel's. By our own rule, the glass's valence edge passes over one filled level for every 20 anions, which in oxides usually puts it 0.2 to 0.7 eV under the highest, and with nitrogen can put it further. Its conduction edge passes over up to as many empty levels that are spread over fewer than ten atoms.", "run_times": ["r²SCAN and HSE06 on the channel's crystal (4 atoms): 11 s on 16 vCPUs (Intel Xeon).", "melt, quench and vibrations of the glass with PET-MAD, 6 runs (114 atoms): 2,698 to 2,878 s each on 4 vCPUs (AMD EPYC).", "r²SCAN relaxation of the glass in the DFT code, 6 runs (114 atoms): 90 to 799 s each on 16 vCPUs (AMD EPYC, Intel Xeon).", "levels of the glass in the DFT code, once with HSE06 and twice with dielectric-dependent PBE0, 6 runs (114 atoms): 331 to 737 s each on 16 vCPUs (AMD EPYC, Intel Xeon).", "melt and quench of the insulator on the channel with PET-MAD, 10 runs (299 atoms): 1,353 to 1,959 s each on 16 vCPUs (AMD EPYC).", "r²SCAN relaxation of the stack in the DFT code, 10 runs (389 atoms): 362 to 1,018 s each on 16 vCPUs (Intel Xeon)."]}